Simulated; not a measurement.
{"film": "amorphous In–W–Zn oxide (In:W:Zn = 3:1:2)", "defect": "one added H", "series": "Added H atoms in amorphous In–W–Zn oxide (In:W:Zn = 3:1:2), from site to site", "method": "Plane-wave PAW DFT in our DFT code, at the one k-point (¼, ¼, ¼) and at the film's own fixed lattice. r²SCAN found the structures, with the middle of a smooth cutoff at 330 eV in the searches and then at 540 eV. HSE06, DD-PBE0 and HISS are single points at those structures, at 510 eV. DD-PBE0 has 1/ε∞ = 0.254 of exact exchange, by the film's calculated ε∞, and HISS is a double range-separated hybrid. An even number of electrons was relaxed without spin, and then tested for a lower magnetic state in r²SCAN, but in the hybrids' single points only at saddles with a narrow gap, and where W has about a fifth or more of r²SCAN's highest filled level. \"HSE06, relaxed\" is no single point, but has each structure converged again in HSE06. At each charge DFT relaxed starting structures about the site, and for a full shell that stayed there a learned potential proposed more. The lowest form at the site was taken, which needn't be the lowest in the cell. Where hops were searched, it then settled, step by step, into any lower minimum that it reaches with its electrons kept, either over less than 0.2 eV or, if that minimum is no hop away, by a way no higher than its lowest hop. Values are for the settled form unless they say otherwise. No search was made for single electrons on one or two W ions, which r²SCAN may not hold. H was searched throughout one sphere, of radius 3.5 Å about an O, so its forms lie at different places. At +1 it's a hydroxyl. At −1 it was searched as H⁻ on metal, and separately as a hydroxyl beside two electrons that metals trap within 4.2 Å of the H, and a level takes the lower of those in each method unless it says otherwise. That second search mostly began by drawing two metals together as the O between them made way, or by making room for a lone pair on any Sn, Sb or Ge. It had no learned potential, hops or settling, so how fast its form arises is unknown, and charge 0 wasn't started from it. A formation energy has the Fermi level at the conduction edge, counts O from ½O₂ and H from ½H₂ at rest, and has Kumagai and Oba's correction for a charge's images. A level (q/q′) is the Fermi level at which those charges tie. Levels are counted from the same method's conduction edge in the perfect cell, with its atoms at rest, so a negative one is in the gap and a positive one in the band. That edge is at Γ, from a 2×2×2 mesh. Electrons that spread over more than a quarter of the atoms are the band's, and give no value. Atoms' shares and charges, lengths and harmonic wavenumbers are r²SCAN's. A free energy adds the ideal gas and three modes for each atom that comes or goes, and no other change in the film's vibrations or edges. To see whether the glass itself had relaxed, each full shell's form was undone, with any missing O put back in the best of up to 25 holes. A form one hop away wasn't, and may include such a gain. It's the end of one of the lowest few hops, and others may end lower. A metal counts as bonded to O and to H within 2.65 and 2.45 Å for In, 2.55 and 2.25 Å for W and 2.5 and 2.25 Å for Zn. A bond to O is broken or made if it passes that by 0.15 Å on both sides. Coordinates are in Å from the O, the vacant site, the H or the middle of two H.", "film's_making": "The film is modelled by 6 cubic and periodic cells of 155 atoms, with no surface and no hydrogen of their own. They're fully oxidised (In at +3, W at +6, Zn at +2), so no cation dopes them, and they have no carriers. A learned potential cooled each from a melt, at 30 K/ps from 1,900 to 700 K, at no pressure. Its cations began mixed at random, and cells so small can't show whether they would separate. r²SCAN relaxed the cells to zero pressure, though a cube keeps a shear stress, mostly of 1 to 2 GPa, and aged them: it put a vacancy (neutral, and +2) or a proton at each O, or a hydride beside each metal atom, relaxed, undid that and relaxed again, and kept forms that were over 0.04 eV lower with no O–O or metal–metal bond. A wider search can still find lower ones. A sputtered or ALD film isn't made so, and its structure may differ.", "known_errors": "A random sample of defects was repeated, across some tens of amorphous oxides of In or Sn with various other cations. At the same structures, 34 r²SCAN levels differed in VASP by 0.03 eV, and 70 formation energies by 0.05 (root mean squares; 2 and 4% of the gap). From each method's conduction edge, 136 levels lay on average 0.53 eV higher in r²SCAN than in the RPA with G₀W₀'s edge, and 0.38 higher in HSE06 (20 and 14% of G₀W₀'s gap). DD-PBE0's and HISS's differed from the RPA's by 2 and 4% of it (root mean squares), though their gaps are 19 and 23% wider. None of those was a one-electron level, or that of a hydroxyl's own search. At 16 sites in ten oxides with other cations than In, Ga and Zn, about 50% more starts were added to r²SCAN's search for a hydroxyl at −1. Fourteen kept their energy within 0.05 eV. One came out 0.09 eV higher, and one 0.74 lower, which lowers its level by about a third of r²SCAN's gap. The following tests are of the same methods in amorphous In–Ga–Zn oxides. At 34 sites r²SCAN's search was repeated with twice the effort and another seed. Of their 60 forms, 49 kept their energy within 0.05 eV. Seven came out lower, by up to 0.4 eV (about 30% of r²SCAN's gap), and four higher, by up to 0.75. Forms in five compositions were relaxed again in cells eight times as large, in r²SCAN at the lower cutoff and with no new search. Some bare vacancies then gave their electrons to the band, and fell by 0.4 to 1.5 eV (30% of r²SCAN's gap or more), so the small cell can hold forms that a film wouldn't. They were all three neutral ones whose filled level lay within 0.3 eV of the conduction edge, three of 13 from there to 0.7, and seven of nine at +1 within 0.6, but none of 13 deeper forms. With electrons kept at the defect, 39 levels moved by 0.05 eV (root mean square; 4% of that gap), and 81 formation energies by 0.06, but 20 others, in which more than five atoms move over 0.5 Å, by 0.18 (15%). Those tests were made before the hydroxyl was searched at −1. With about twice the starts its energy stayed within 0.05 eV at 17 of 24 sites, fell at six, by up to 0.3 eV (about 25% of r²SCAN's gap), and rose at one, by 0.4. A site then also starts from the whole cell's other minima, which lowered about one in eight, by a median of 0.3 eV and up to 1.2. Others may be missed by as much. In cells eight times as large, 20 forms with two electrons trapped beside one H were relaxed again too. Five of the nine whose filled level lay over r²SCAN's conduction edge or within 0.3 eV of it gave them to the band, but none of 11 deeper ones. With their electrons kept, their levels moved by 0.05 eV (root mean square; 3% of r²SCAN's gap). With the hydroxyl, 13 r²SCAN levels differed in VASP by 0.02 eV (2% of the gap), and 11 lay on average 0.57 eV over the RPA's, HSE06's 0.36 over, DD-PBE0's 0.04 under and HISS's 0.06 over (19, 12, 1 and 2% of G₀W₀'s gap). The correction for images puts its whole charge at the H, which by a model of two point charges lowers its level by about 0.02 eV.", "lab_check": "Nothing that this method gives for defects in this film has been checked against measurements. Against six measured amorphous oxides with Sn or Mg, HSE06's gaps were on average 31% too narrow, and HISS's and DD-PBE0's 12 and 15% off (root mean squares). What follows is of the same method in oxides of In, Ga and Zn alone. We found no measured thermodynamic level or formation energy of this defect in an amorphous film, so those and their trends with composition are unchecked. r²SCAN and HSE06 make H a shallow donor in crystalline ZnO, In₂O₃ and β-Ga₂O₃, as H or muonium is observed to be, while DD-PBE0 and HISS put its (+1/−1) level 0.3 eV under β-Ga₂O₃'s conduction edge. In dense amorphous InGaZnO₄ each method makes the lowest H⁺ stabler than the lowest H⁻ up to the conduction edge, in all eight cells, and in HSE06 no neutral atom was stable at any of 58 sites, as measured carriers and muons imply. A hydroxyl beside two trapped electrons, which was searched after that check, is stabler than the cell's lowest H⁺ at the edge in one of them in DD-PBE0 and HISS, and in none in r²SCAN or HSE06. With no bar set, H⁻'s filled level there (at the 50 or so sites where it stood out from the valence band) was on average 27% shallower in HSE06 than a measured state that grows with H but may be OH's, and 3 to 6% deeper in HISS and DD-PBE0. Five of hydrogen's harmonic wavenumbers in crystalline ZnO and In₂O₃ were 5.3% from measured ones in r²SCAN (root mean square, with the stretches' anharmonicity taken out), which just misses our bar of 5%. HSE06's gap of amorphous InGaZnO₄ is 21% under measured ones, and DD-PBE0's and HISS's are 8 to 9% over.", "cell": {"atoms": "In30 W10 Zn20 O95", "side_Å": 12.55, "film's_density_g/cm³": 6.67}, "site": "cell 6, site 151, an O that was chosen at random, apart from its cell's others", "cell's_gap_eV": {"r²SCAN": 1.95, "HSE06": 3.04, "DD-PBE0": 3.79, "HISS": 3.93, "HSE06, relaxed": 3.1}, "calculated_static_permittivity_in_the_correction": 18.7, "charges": [{"charge": "+1", "starting_structures": "60, of which 14 went to another place or bonding", "hydrogen_is": "a hydroxyl", "hydrogen": [{"nearest_O_Å": 0.975, "next_O_Å": 1.74, "between_those_O_Å": 2.61, "nearest_O's_metals": "Zn at 2.04 Å (6 O), W at 2.31 Å (6 O), In at 2.42 Å (5 O)", "Bader_charge_e": 0.57}], "from_the_chosen_site_Å": 3.24, "film's_change": {"furthest_move": "Zn by 0.97 Å", "move_over_0.5_Å": "1 Zn and 4 O", "bonds_broken": "2 In–O, 2 W–O and 1 Zn–O", "bonds_made": "2 In–O and 2 Zn–O"}, "atoms_within_3.5_Å_xyz": "H 0.00 0.00 0.00; O -0.91 0.16 0.31; O 1.70 0.07 0.36; In 0.60 0.62 2.15; Zn -1.48 1.32 -1.27; O -0.36 -2.18 -1.14; In 1.66 -1.77 -0.70; W -2.11 -1.64 -0.50; Zn 1.99 1.99 -0.31; O 0.27 2.69 -0.93; O -2.38 -0.42 -1.94; O -1.72 -2.26 1.25; O 0.71 -1.31 2.83; O -0.56 2.42 2.19; O -0.42 1.15 -3.10", "H's_wavenumbers_cm⁻¹": [3470, 1046, 814], "formation_energy_eV": {"r²SCAN": -0.27, "HSE06": -0.18, "DD-PBE0": 0.15, "HISS": -0.03, "HSE06, relaxed": -0.11}, "of_which_the_images'_correction_in_r²SCAN_eV": 0.08, "to_add_for_a_free_energy_eV": {"for its H, against 0.05 bar of H₂": {"100 °C": 0.45}}}, {"charge": "0", "searched_without": "any start from the hydroxyl beside trapped electrons, which with one electron may be a form too, and the lowest", "starting_structures": "2, of which 1 trapped their charge elsewhere in the film and 1 gave electrons to the conduction band", "no_form": "r²SCAN found none here, and the hybrids weren't tried."}, {"charge": "−1", "searched_as": "H⁻ on metal", "starting_structures": "45, of which 5 went to another place or bonding and 4 gave electrons to the conduction band", "hydrogen_is": "H on metal", "hydrogen": [{"nearest_O_Å": 2.681, "its_metals": "In at 1.74 Å (3 O)", "Bader_charge_e": -0.36}], "from_the_chosen_site_Å": 2.3, "film's_change": {"furthest_move": "Zn by 0.99 Å", "move_over_0.5_Å": "1 Zn and 5 O", "bonds_broken": "3 In–O, 2 W–O and 1 Zn–O", "bonds_made": "2 In–O and 2 Zn–O"}, "atoms_within_3.5_Å_xyz": "H 0.00 0.00 0.00; In 0.66 -0.34 -1.58; Zn -2.11 -0.43 1.09; O -0.28 2.24 -1.44; O -0.86 -0.16 2.56; O 1.29 -2.28 -1.13; O -2.80 0.04 -0.79; In 0.34 1.58 2.48; O 2.86 0.95 0.42; O 0.87 2.79 0.90; Zn 0.63 -1.44 2.66; O -1.99 -2.31 0.59; Zn -2.09 1.53 -1.82; O -1.48 2.39 1.55; In -0.28 -3.34 -0.38; O -0.49 -0.53 -3.30", "H's_wavenumbers_cm⁻¹": [1641, 655, 468], "highest_filled_Kohn–Sham_level_with_over_8%_on_H,_where_near_or_over_the_valence_edge_eV": {"HISS": -3.87}, "formation_energy_eV": {"r²SCAN": -0.13, "HSE06": -0.43, "DD-PBE0": -0.79, "HISS": -1.01, "HSE06, relaxed": -0.48}, "of_which_the_images'_correction_in_r²SCAN_eV": 0.04}, {"charge": "−1", "searched_as": "a hydroxyl beside two trapped electrons", "starting_structures": "100, of which 16 gave electrons to the conduction band, 22 went to another place or bonding and 10 trapped their charge elsewhere in the film", "hydrogen_is": "a hydroxyl", "hydrogen": [{"nearest_O_Å": 0.987, "next_O_Å": 1.68, "between_those_O_Å": 2.67, "nearest_O's_metals": "Zn at 2.00 Å (6 O), Zn at 2.13 Å (4 O), W at 2.27 Å (6 O)", "Bader_charge_e": 0.61}], "trapped_electrons": {"of_the_highest_filled_level": "In with 3 O has 37% (and gains 1.01 e)"}, "from_the_chosen_site_Å": 2.91, "film's_change": {"furthest_move": "Zn by 0.97 Å", "move_over_0.5_Å": "1 Zn, 8 O and 1 In", "bonds_broken": "5 In–O, 2 W–O and 2 Zn–O", "bonds_made": "2 In–O and 4 Zn–O"}, "atoms_within_3.5_Å_xyz": "H 0.00 0.00 0.00; O -0.97 0.10 -0.12; O 1.67 -0.04 0.17; Zn -1.41 1.23 -1.72; In 0.61 0.22 2.49; In 1.68 -1.80 -0.96; Zn 1.94 1.82 -0.44; Zn -2.02 1.44 1.16; O -0.31 -2.28 -1.50; W -2.06 -1.73 -0.92; O 0.35 2.63 -1.32; O -1.69 -2.36 0.83; O 0.98 -1.85 2.19; O -0.70 2.72 1.73; O -2.34 -0.52 -2.39", "H's_wavenumbers_cm⁻¹": [3215, 1105, 933], "trapped_electrons'_Kohn–Sham_level_eV": {"r²SCAN": -0.8, "HSE06": -1.36, "DD-PBE0": -2.07, "HISS": -1.8, "HSE06, relaxed": -1.7}, "formation_energy_eV": {"r²SCAN": -0.35, "HSE06": -0.76, "DD-PBE0": -1.12, "HISS": -1.21, "HSE06, relaxed": -0.84}, "of_which_the_images'_correction_in_r²SCAN_eV": 0.04, "relaxed_at_+1,_in_r²SCAN_at_the_lower_cutoff": {"over_the_form_given_at_+1_eV": 0.0, "film's_furthest_atom_from_its_first_place_Å": 0.96}}], "level_(+1/−1)_from_the_conduction_edge_eV": {"r²SCAN": -0.04, "HSE06": -0.29, "DD-PBE0": -0.63, "HISS": -0.59, "HSE06, relaxed": -0.36}, "that_level_with_each_form_at_−1_eV": {"searched as H⁻ on metal": {"r²SCAN": 0.07, "HSE06": -0.12, "DD-PBE0": -0.47, "HISS": -0.49, "HSE06, relaxed": -0.18}, "searched as a hydroxyl beside two trapped electrons": {"r²SCAN": -0.04, "HSE06": -0.29, "DD-PBE0": -0.63, "HISS": -0.59, "HSE06, relaxed": -0.36}}, "stable_charge_at_the_conduction_edge,_before_any_hop": {"r²SCAN": "−1", "HSE06": "−1", "DD-PBE0": "−1", "HISS": "−1", "HSE06, relaxed": "−1"}, "those_methods_agree_on_it": true, "note_on_the_runs": "A run of rough relaxations has up to four, with the time of all and the steps of the longest.", "run_times": ["rough r²SCAN relaxations of a search, in our DFT code, 63 runs (155 to 156 atoms): 69 to 2,422 s each on 4 vCPUs (AMD EPYC, AMD EPYC 9755, Intel Xeon).", "relaxations with a learned potential, and not DFT, 2 runs (156 atoms): 7 to 9 s each on one shared H100.", "r²SCAN relaxation and single point, in our DFT code, 7 runs (155 to 156 atoms): 214 to 864 s each on 8 vCPUs (AMD EPYC, Intel Xeon).", "single points in HSE06, DD-PBE0, HISS, with the search for lower states, in our DFT code, 4 runs (155 to 156 atoms): 50 to 91 s each on one H100.", "HSE06 relaxation and single point, in our DFT code, 4 runs (155 to 156 atoms): 22 to 62 s each on one H100.", "r²SCAN force constants by finite differences, in our DFT code, 3 runs (156 atoms): 195 to 464 s each on 8 vCPUs (AMD EPYC).", "the molecule H₂ in each method, in our DFT code (2 atoms): 42 s on one H200.", "single points in r²SCAN, HSE06, DD-PBE0, HISS, with the search for lower states, in our DFT code (155 atoms): 126 s on one H100.", "single points in HSE06, with the search for lower states, in our DFT code (155 atoms): 41 s on one H100."]}